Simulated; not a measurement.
{"formula": "NaBaPuCl6", "space_group": "P-31c", "property": "refractive index and optical absorption", "method": {"name": "r²SCAN+rVV10 by independent particles, moved to HSE06's gap, without excitons, local fields, phonons or spin–orbit coupling", "program": "dft", "known_error": "We have no test on magnets, and in our tests on 54 other crystals with direct gaps over 1.2 eV, it missed the refractive index measured below the gap by 3% on average."}, "notes": ["Spin–orbit coupling, which is left out, splits a partly filled f shell, and may change the gap and this spectrum markedly.", "The onsets share the error of HSE06's gap. We have no test on such magnets, and in our tests on four magnetic dioxides of actinides HSE06 missed the measured gap by 0.3 eV on average.", "The remaining notes are on the crystal's structure and ground state.", "A partly filled 5f shell has several states in r²SCAN, and a calculation can end in one that is up to 0.1 eV per atom above the lowest, with another gap and another ranking of the magnetic orders.", "r²SCAN puts the filled 5f levels of plutonium too high and the empty ones too low, so the real gap may be much wider than r²SCAN's, as it was by 1.5 to 2 eV in our tests of three dioxides.", "With spin–orbit coupling a gap in r²SCAN+rVV10 is usually too narrow, so it needn't be nearer the real one than the gap without.", "r²SCAN+rVV10 can choose the wrong magnetic order, or give one to a crystal that really has none."], "caution": "Some of these results are doubtful; see the notes after them.", "values": {"refractive_index_at_long_wavelengths": 1.62, "electronic_permittivity": 2.63, "refractive_index_at_589_nm": 1.64, "refractive_index_at_589_nm_by_polarisation": {"across c": 1.64, "along c": 1.63}, "birefringence_at_long_wavelengths": 0.013, "birefringence_at_589_nm": 0.014, "abbe_number": 54, "onset_of_direct_absorption_at_1_per_μm_eV": 5.99, "onset_above_band_gap_eV": 2.28, "onset_of_direct_absorption_at_10_per_μm_eV": 6.26, "direct_absorption_at_589_nm_per_μm": 0, "efficiency_of_an_ideal_solar_cell_0.5_μm_thick_by_direct_absorption_percent": 0.0}, "structure": {"cell": {"a": 7.075, "c": 13.006}, "sites": [["Na", "2c", "1/3", "2/3", 0.25], ["Ba", "2b", 0, 0, 0], ["Pu", "2d", "2/3", "1/3", 0.25], ["Cl", "12i", 0.0039, 0.3609, 0.6321]], "relaxed_in": "r²SCAN+rVV10", "starting_structure": "a calculated one from the Alexandria database"}, "ground_state": {"method": "r²SCAN+rVV10", "program": "dft", "energy_above_hull_meV_per_atom": 73, "magnetic_order": "ferromagnetic", "kind_of_order_is_decided_in_this_method": false}, "notes_on_the_results": {"notes": ["Every transition is moved up by 2.58 eV, which makes the least direct gap 3.73 eV, as in HSE06. That is also its band gap, to within 0.02 eV.", "The transition across r²SCAN+rVV10's least direct gap, at M, is forbidden or nearly so: its Kane energy 2|p|²/m is under 0.01 eV. No transition at that point up to 3.0 eV higher has a mean Kane energy of 1 eV.", "Direct absorption that is under 1 per μm, but can still matter in a thick piece, begins at the least direct gap of 3.73 eV.", "Some polarisation reaches 1 per μm at 5.98 eV, and at 6.19 eV all of them do, a spread of 0.21 eV. By axis, it is first reached at 5.99 eV across c and 6.18 eV along c.", "Up to 11 eV, the mean ε₂, smoothed by 0.1 eV, has 5 peaks, of which the lowest in energy and the most prominent are 1.1 at 6.5 eV, 0.76 at 8.3 eV, 3.0 at 9.3 eV and 3.7 at 10.2 eV.", "The shift exceeds the gap that it corrects, so the strength of the absorption near the edge is uncertain. Where that absorption is strong, the index is uncertain too, even at long wavelengths. In a magnet one shift for all transitions is crude, and those within an ion's own shell, which colour many such crystals, are missing. Its magnetic order, with its orbitals, has less symmetry than the given structure, and so adds to any difference between polarisations. Domains, or warmth, would average that part out. With Pu, spin–orbit coupling could lower the edge by anything from almost nothing to about 1.2 eV, and no value from this spectrum is corrected for that. If p, d or f levels of Pu form a band edge, spin–orbit coupling mixes them, which can brighten a weak or forbidden transition, though not one that parity forbids, and can shrink the spread between polarisations. r²SCAN+rVV10 misplaces the f levels of Pu, so the transitions from or to them are unreliable.", "The remaining notes are on the crystal's structure and ground state.", "The ground state's moments on plutonium are the spins alone, without the orbital moments that spin–orbit coupling brings. The real moments on plutonium, and their order, may be quite different, or they may vanish.", "The magnetic order is undecided, since the lowest states are too close to rank with confidence. The spins lie 7.1 Å or more apart and hardly couple, so they would be paramagnetic at all but the lowest temperatures.", "A distortion to a lower symmetry strains the crystal by up to 0.6% and shifts atoms by up to 0.02 Å, which is averaged out in the structure that is given."]}, "run_times": {"this_property": ["HSE06 single point with band energies, 2 runs (18 atoms, 18 k-points, bands at 5 k-points, spin-polarised): 5.2 to 6.2 min each on 32 vCPUs (Intel Xeon).", "PBEsol+U single point, 2 runs (18 atoms, 4 k-points, spin-polarised): 25 to 31 s each on 4 vCPUs (Intel Xeon).", "PBEsol+U search for the lowest filling of the orbitals (18 atoms, 4 k-points, spin-polarised, light settings): 95 s on 4 vCPUs (Intel Xeon).", "r²SCAN+rVV10 single point with independent-particle optics, 2 runs (18 atoms, 75 k-points, spin-polarised): 2.4 min (1 k-point for the optics, 63 empty bands) and 29 min (132 empty bands, k·p interpolation between the k-points) on 16 vCPUs (Intel Xeon).", "Together these used 15 vCPU-hours."]}}